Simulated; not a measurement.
{"formula": "ZrCoSb", "space_group": "F-43m", "property": "sound speeds, the Debye temperature, and rough estimates of the thermal conductivity", "method": {"name": "Christoffel's equation for sound, starting from the crystal as relaxed in rev-vdW-DF2", "program": "VASP 6.6.1", "run_in": "rev-vdW-DF2", "by_quantity": ["Debye temperature, longitudinal speed of sound, transverse speed of sound: rev-vdW-DF2, from the elastic constants"], "in_general": "The elastic constants, from strained cells in the ground state's own method, give the speeds and the Debye temperature. Cahill's model gives the conductivity of a glass, and Slack's formula a rough one for the crystal, with no scattering calculated and the anharmonicity guessed from Poisson's ratio. In our test on 51 measured crystals, with r²SCAN's elastic constants, Slack's was typically off by a factor of 2.6, either way. The ground state's own program gives the stresses. Our own scripts fit the elastic constants to them, and apply the published formulas."}, "structure": {"cell": {"a": 6.066}, "sites": [["Zr", "4a", 0, 0, 0], ["Co", "4c", 0.25, 0.25, 0.25], ["Sb", "4b", 0.5, 0.5, 0.5]], "relaxed_in": "rev-vdW-DF2", "starting_structure": "a calculated one from the Open Quantum Materials Database"}, "values": {"longitudinal_sound_speed_of_a_polycrystal_in_km/s": 5.52, "shear_sound_speed_of_a_polycrystal_in_km/s": 3.14, "Debye_mean_of_the_sound_speeds_in_km/s": 3.48, "highest_sound_speed_in_any_direction_in_km/s": 5.84, "lowest_sound_speed_in_any_direction_in_km/s": 2.9, "acoustic_impedance_of_a_polycrystal_in_MRayl": 44.7, "Debye_temperature_from_the_elastic_constants_in_K": 390, "least_lattice_thermal_conductivity_at_300_K_by_Cahill's_model_in_W/(m_K)": 0.84, "lattice_thermal_conductivity_at_300_K_by_Slack's_formula_in_W/(m_K)": 29.9}, "notes_on_the_results": {"notes": ["Sound, from the elastic constants by VASP's rev-vdW-DF2: in a polycrystal 5.52 km/s lengthwise and 3.14 in shear, from a bulk modulus of 141 GPa, a shear modulus of 79.6 GPa and a density of 8.09 g/cm³. Its acoustic impedance is 44.7 MRayl.", "The three waves' speeds in km/s are 5.84, 2.90 and 2.90 along a. Over all directions they range from 2.90 to 5.84.", "Debye temperature: 390 K, from a mean speed of 3.48 km/s, which is over the single crystal's directions and weights the slowest waves most.", "Cahill's model gives 0.84 W/(m K) at 300 K for the conductivity that its lattice would have as a glass, which is roughly the least that it could have.", "Slack's formula gives 30 W/(m K) at 300 K, for 3 atoms in the primitive cell and a Grüneisen parameter of 1.56, which is only guessed from Poisson's ratio, 0.26. No scattering of phonons was calculated."]}, "run_times": {"this_calculation": ["The learned potential PET-OMat, finite-difference Hessian to precondition DFT's relaxation, 2 runs (3 atoms): 8 to 9 s each on 4 vCPUs (Intel Xeon).", "VASP, rev-vdW-DF2 relaxation in a fixed cell for the elastic constants, 2 runs (3 atoms, 7×7×7 k-mesh, 3 steps): 66 to 76 s each on 16 vCPUs.", "Together these used 39 vCPU-minutes."]}}